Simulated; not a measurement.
{"formula": "MgNiAl5", "space_group": "P4/mmm", "property": "Bader charges", "method": {"name": "r²SCAN, with Bader's analysis of the density", "program": "our DFT code", "known_error": "In our tests on over 100 crystals, our DFT code's and VASP's mean charges of an element differed by 0.01 e in the median, and by about 0.3 e at most, in perchlorates, where our DFT code's match a calculation with all the electrons."}, "notes": ["Sites are numbered by element in the order of the structure's list, and are given only where an element's atoms differ by 0.05 e or more.", "A Bader charge is not an oxidation state: in a salt it's usually smaller, and in an alloy it also counts how the atoms share the space.", "Our own script averages the atoms' charges, and gives any maximum of the density on a bond between two like atoms of a non-metal or metalloid to those atoms.", "Electrons between the atoms, as in an electride, count as an atom's unless the density has a maximum there."], "structure": {"cell": {"a": 4.107, "c": 6.683}, "sites": [["Mg", "1a", 0, 0, 0], ["Ni", "1b", 0, 0, 0.5], ["Al", "1c", 0.5, 0.5, 0], ["Al", "4i", 0, 0.5, 0.3004]], "relaxed_in": "r²SCAN", "starting_structure": "a calculated one from the Alexandria database"}, "values": {"mean_charges_e": {"Mg": 1.58, "Ni": -3.63, "Al": 0.41}, "charges_of_unlike_sites_e": {"Al1": -0.73, "Al2": 0.7}, "mean_basin_volumes_Å3": {"Mg": 5.7, "Ni": 29.2, "Al": 15.6}}, "ground_state": {"method": "r²SCAN", "program": "our DFT code", "energy_above_hull_meV_per_atom": 37, "magnetic_order": "none"}, "run_times": {"this_property": ["Our DFT code, r²SCAN single point with Bader charges (7 atoms, 720 k-points): 13 s on 4 vCPUs (AMD EPYC)."]}}